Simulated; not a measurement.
{"series": "Ions by the loss of AsH3 from MMe(AsH3), in the gas", "what_changes": "the central atom, M", "about": "These values are gathered from the members' own records, and the series may have further members that aren't given here. A pair of members is compared in the methods that have both. The methods disagree on it if two put it in opposite orders, each by more than any stated margin, and it's otherwise too close to tell if one is within that margin. Signs are counted likewise. A percentage is null where the mean size is within the margin. Agreement between methods doesn't show that they're right.", "quantities": [{"quantity": "the threshold at 0 K of dissociative ionisation, in eV", "methods_and_checks": ["A threshold is the least energy that an electron has to bring for the parts at rest, with no barrier or resonance calculated, and a negative one means that the step gives out energy. Single points in PySCF, in a triple-zeta basis with diffuse functions (quadruple zeta for CCSD(T)), on ωB97X-D3(BJ) structures, with a shared spin–orbit shift and, unless the value is vertical, zero-point energy. A member may never have been made. Each ion has the lowest form that any start reached. Other isomers weren't searched for, and may lie lower. The check that follows covers only the members that are marked as within it. On 16 measured thresholds of dissociative ionisation (of halomethanes, three hydrides and three carbonyls), ωB97M-V is off by a mean of 0.25 eV (2.1%), which passes the limit of 3% that was set beforehand, as do its trends."], "members": [{"member": "e⁻ + BMe(AsH3) → BMe⁺ + AsH3 + 2 e⁻", "note": "The methods disagree on the spin of BMe(AsH3): the triplet is lower in PBE0-D3(BJ) and r²SCAN-D4, by up to 0.18 eV. The relaxed BMe(AsH3) is taken as the singlet in every method.", "ωB97M-V": 8.8, "PBE0-D3(BJ)": 8.7, "r²SCAN-D4": 8.53, "B2GP-PLYP-D3(BJ)": 8.68, "CCSD(T)": 8.87}, {"member": "e⁻ + AlMe(AsH3) → AlMe⁺ + AsH3 + 2 e⁻", "ωB97M-V": 7.8, "PBE0-D3(BJ)": 7.79, "r²SCAN-D4": 7.66, "B2GP-PLYP-D3(BJ)": 7.79, "CCSD(T)": 7.9}, {"member": "e⁻ + GaMe(AsH3) → GaMe⁺ + AsH3 + 2 e⁻", "ωB97M-V": 7.89, "PBE0-D3(BJ)": 7.85, "r²SCAN-D4": 7.83, "B2GP-PLYP-D3(BJ)": 7.9, "CCSD(T)": 7.95}, {"member": "e⁻ + InMe(AsH3) → InMe⁺ + AsH3 + 2 e⁻", "ωB97M-V": 7.51, "PBE0-D3(BJ)": 7.44, "r²SCAN-D4": 7.39, "B2GP-PLYP-D3(BJ)": 7.5, "CCSD(T)": 7.52}], "agreement": {"margin": 0.05, "all methods": {"on_each_member's_sign": {"agree": 4, "disagree": 0}, "on_each_pair's_order": {"agree": 5, "disagree": 0, "too_close_to_tell": 1}}, "PBE0-D3(BJ) against ωB97M-V": {"on_each_member's_sign": {"agree": 4, "disagree": 0}, "on_each_pair's_order": {"agree": 6, "disagree": 0}, "mean_difference": -0.055, "mean_absolute_difference_as_percent_of_the_mean_size": 0.7, "mean_absolute_difference_in_changes_between_members_as_percent_of_their_mean_size": 7.6}, "r²SCAN-D4 against ωB97M-V": {"on_each_member's_sign": {"agree": 4, "disagree": 0}, "on_each_pair's_order": {"agree": 6, "disagree": 0}, "mean_difference": -0.148, "mean_absolute_difference_as_percent_of_the_mean_size": 1.8, "mean_absolute_difference_in_changes_between_members_as_percent_of_their_mean_size": 16.4}, "B2GP-PLYP-D3(BJ) against ωB97M-V": {"on_each_member's_sign": {"agree": 4, "disagree": 0}, "on_each_pair's_order": {"agree": 6, "disagree": 0}, "mean_difference": -0.0325, "mean_absolute_difference_as_percent_of_the_mean_size": 0.5, "mean_absolute_difference_in_changes_between_members_as_percent_of_their_mean_size": 9.8}, "CCSD(T) against ωB97M-V": {"on_each_member's_sign": {"agree": 4, "disagree": 0}, "on_each_pair's_order": {"agree": 5, "disagree": 0, "too_close_to_tell": 1}, "mean_difference": 0.06, "mean_absolute_difference_as_percent_of_the_mean_size": 0.7, "mean_absolute_difference_in_changes_between_members_as_percent_of_their_mean_size": 7.1}}}]}